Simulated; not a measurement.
{"material": "Ir(111) on MgF₂(101) (rutile structure)", "family": "metal films on oxides and halides", "design": {"metal": "Ir(111)", "substrate": "MgF2(101)"}, "interface": "Ir(111) on MgF₂(101) (rutile structure)", "metal_structure": "fcc", "model": "A clean film on a clean face, at 0 K. It is strained to a common cell with at least six of its atoms to a layer, and never to a smaller one or a multiple of that, even where the two lattices match, so it usually meets the face at many different sites. The work of adhesion is the work to part them, or twice the metal's surface energy if that is less. The contact angle follows from it by the Young–Dupré equation.", "method": "r²SCAN+rVV10 with PAW at 450 eV, in the DFT code. The learned potential PET-MAD searched for the face's reconstruction and the film's placing, and DFT relaxed the lowest that it found, with the ceramic's lower half held and the film's outer layers rigid. There is no dipole correction. Each material's crystal and surface energy, and an insulator's band edges, were calculated once beforehand, and aren't among this design's timed runs.", "check_against_measurements": {"summary": "The work of adhesion was compared with published wetting, mostly read at second hand (Harding 1970, Ogino 1973, Li 1992, Gladkikh 2015, and others). Nearly all is of liquid drops, whose works were divided by 0.78, the median ratio of the liquids' measured tensions to the calculated surface energies. On 46 pairs, changes were 0.73 J/m² off, against 0.84 for predicting none, but changes of substrate alone were no better than predicting none, and Fe, Co and Ni on silica came out about 1 J/m² too low. So the least change is supported only for a change of metal. A single contact angle, fitted to all pairs, does better, at 0.60. Pairs that reacted in the laboratory were left out, though some are allowed here, such as Ti on MgO. The angle was not scored, and the height and the barrier are unchecked. Three pairs that were found later, on Y₂O₃ and BaTiO₃, were missed by 0.4 to 0.6 J/m², and leave those figures nearly as they are. Only 16 of the listed crystals were compared, so the rest are unchecked, as are films of Sb, Bi and compounds.", "properties": {"work of adhesion": {"bar": "missed, with an error in a change of 0.73 J/m² where at most 0.45 was allowed, and 73% of signs right where 80% were needed", "least_change_taken_as_resolved": "0.8 J/m²"}}, "failed": {"a work of adhesion's change between two substrates": "an error in a change of 0.68 J/m², against a bar of 0.45 and 0.60 for predicting no change"}}, "known_limit": "The work to part is the strained film's, while the metal's surface energy is the unstrained one. The contact angle, the cap on the work of adhesion and any interface energy therefore mix the two, and may be biased where the strain changes the film's area by over 5%, as it does in this cell. The size of that bias wasn't calculated.", "work_of_adhesion_J_per_m2": 0.54, "work_to_part_J_per_m2": 0.54, "work_to_part_before_sides_relax_J_per_m2": 0.64, "work_to_part_by_PET_MAD_J_per_m2": 0.25, "given_back_as_sides_relax_J_per_m2": {"film": 0.02, "ceramic": 0.09}, "contact_angle_degrees": 144, "metal_surface_energy_J_per_m2": 2.91, "ceramic_surface_energy_mean_of_both_faces_J_per_m2": 1.01, "first_layer_above_highest_ceramic_atom_angstrom": 2.33, "first_layer_to_nearest_ceramic_atom": {"Ir–F": {"least_angstrom": 2.31, "mean_angstrom": 2.89, "film_atoms": 15, "film_atoms_near_the_least": 5, "near_means_within_angstrom": 0.35}, "Ir–Mg": {"least_angstrom": 3.2, "mean_angstrom": 3.46, "film_atoms": 15, "film_atoms_near_the_least": 12, "near_means_within_angstrom": 0.35}}, "in_the_top_angstrom_of_a_cell_of_the_bare_face": "2 F and 2 Mg", "area_angstrom2": 101.6, "film_principal_strains": [0.0621, 0.0017], "angle_as_laid_between_film_shortest_in_plane_bond_and_face_shortest_repeat_degrees": 7.6, "k_mesh": [4, 2, 1], "electron_barrier_with_HSE06_edges_eV": 4.05, "ceramic_HSE06_gap_on_its_mesh_eV": 9.54, "barrier_range_over_the_middle_atoms_eV": 0.24, "barrier_definition": "The bulk's HSE06 conduction edge, lined up on the electrostatic potential at the slab's middle atoms, less the slab's r²SCAN+rVV10 Fermi level. The range is the span of those atoms' line-ups. That span is between single sites of a thin, relaxed slab, and isn't the mean's error. In 173 test designs the innermost atoms alone moved the mean by at most about 0.25 eV.", "bulk_HSE06_and_r2SCAN_edges_seconds_on_16_CPUs": 7, "structure_relaxed_by_PET_MAD": {"cell_angstrom": [[-5.516, 4.604, 0.0], [-11.033, -9.209, 0.0], [0.0, 0.0, 29.036]], "elements": ["F", "F", "F", "F", "F", "F", "F", "F", "Mg", "Mg", "Mg", "Mg", "Mg", "Mg", "Mg", "Mg", "F", "F", "F", "F", "F", "F", "F", "F", "F", "F", "F", "F", "F", "F", "F", "F", "Mg", "Mg", "Mg", "Mg", "Mg", "Mg", "Mg", "Mg", "F", "F", "F", "F", "F", "F", "F", "F", "F", "F", "F", "F", "F", "F", "F", "F", "Mg", "Mg", "Mg", "Mg", "Mg", "Mg", "Mg", "Mg", "F", "F", "F", "F", "F", "F", "F", "F", "F", "F", "F", "F", "F", "F", "F", "F", "Mg", "Mg", "Mg", "Mg", "Mg", "Mg", "Mg", "Mg", "F", "F", "F", "F", "F", "F", "F", "F", "Ir", "Ir", "Ir", "Ir", "Ir", "Ir", "Ir", "Ir", "Ir", "Ir", "Ir", "Ir", "Ir", "Ir", "Ir", "Ir", "Ir", "Ir", "Ir", "Ir", "Ir", "Ir", "Ir", "Ir", "Ir", "Ir", "Ir", "Ir", "Ir", "Ir", "Ir", "Ir", "Ir", "Ir", "Ir", "Ir", "Ir", "Ir", "Ir", "Ir", "Ir", "Ir", "Ir", "Ir", "Ir", "Ir", "Ir", "Ir", "Ir", "Ir", "Ir", "Ir", "Ir", "Ir", "Ir", "Ir", "Ir", "Ir", "Ir", "Ir"], "positions_angstrom": [[-10.035, -1.383, 5.502], [-10.035, -5.987, 5.502], [-4.519, 3.222, 5.502], [-4.519, -1.383, 5.502], [-7.276, -0.919, 5.5], [-7.276, -5.523, 5.5], [-12.792, -5.523, 5.5], [-1.76, -0.919, 5.5], [-6.055, -2.17, 6.284], [-11.571, -2.17, 6.284], [-11.571, -6.774, 6.284], [-6.055, 2.434, 6.284], [-8.812, -4.739, 6.286], [-14.328, -4.739, 6.286], [-3.295, -0.135, 6.286], [-8.812, -0.135, 6.286], [-7.694, -3.202, 6.948], [-13.21, -3.202, 6.948], [-2.177, 1.402, 6.948], [-7.694, 1.402, 6.948], [-10.452, -3.704, 6.948], [-10.452, -8.308, 6.948], [-4.936, 0.9, 6.948], [-4.936, -3.704, 6.948], [-6.182, -1.396, 8.078], [-11.699, -1.396, 8.078], [-11.699, -6.0, 8.078], [-6.182, 3.208, 8.078], [-8.939, -0.907, 8.079], [-8.939, -5.511, 8.079], [-14.456, -5.511, 8.079], [-3.423, -0.907, 8.079], [-7.782, -2.331, 8.786], [-13.298, -2.331, 8.786], [-13.298, -6.935, 8.786], [-7.782, 2.274, 8.786], [-10.54, -4.577, 8.784], [-16.056, -4.577, 8.784], [-5.024, 0.027, 8.784], [-10.54, 0.027, 8.784], [-9.373, -3.21, 9.56], [-9.373, -7.815, 9.56], [-3.857, 1.394, 9.56], [-3.857, -3.21, 9.56], [-6.615, -3.696, 9.56], [-12.131, -3.696, 9.56], [-1.098, 0.908, 9.56], [-6.615, 0.908, 9.56], [-7.824, -1.413, 10.585], [-7.831, -6.033, 10.586], [-13.347, -6.036, 10.591], [-2.297, -1.421, 10.587], [-10.58, -0.88, 10.576], [-10.6, -5.487, 10.586], [-5.065, 3.723, 10.601], [-5.057, -0.871, 10.58], [-9.442, -2.291, 11.325], [-9.458, -6.89, 11.329], [-3.923, 2.305, 11.347], [-3.913, -2.288, 11.326], [-6.679, -4.615, 11.323], [-12.222, -4.607, 11.329], [-1.162, -0.015, 11.344], [-6.671, -0.006, 11.329], [-5.527, -3.176, 12.036], [-11.074, -3.171, 12.027], [-11.088, -7.772, 12.083], [-5.533, 1.422, 12.109], [-8.317, -3.745, 12.024], [-13.875, -3.75, 12.043], [-2.772, 0.874, 12.09], [-8.268, 0.903, 12.08], [-9.518, -1.408, 13.164], [-9.515, -6.049, 13.186], [-3.988, 3.156, 13.226], [-3.973, -1.393, 13.137], [-6.735, -0.87, 13.156], [-6.74, -5.485, 13.143], [-12.293, -5.444, 13.174], [-1.22, -0.895, 13.241], [-5.612, -2.347, 13.822], [-11.167, -2.381, 13.822], [-11.198, -6.913, 13.863], [-5.604, 2.219, 13.928], [-8.383, -4.55, 13.823], [-13.971, -4.506, 13.862], [-2.85, 0.051, 13.888], [-8.381, 0.036, 13.846], [-7.178, -3.202, 14.436], [-12.787, -3.141, 14.47], [-1.795, 1.535, 14.58], [-7.127, 1.292, 14.663], [-9.961, -3.719, 14.478], [-10.09, -8.327, 14.574], [-4.468, 0.773, 14.604], [-4.351, -3.602, 14.519], [-13.927, -1.64, 17.049], [-16.859, 2.053, 17.068], [-14.296, 1.112, 17.061], [-16.088, -3.48, 17.023], [-19.06, 0.168, 17.063], [-16.513, -0.742, 17.042], [-18.351, -5.359, 17.036], [-21.308, -1.639, 17.037], [-18.709, -2.561, 17.004], [-20.588, -7.19, 17.029], [-23.527, -3.484, 17.01], [-20.935, -4.409, 16.998], [-22.775, -9.048, 17.052], [-25.72, -5.371, 17.052], [-23.144, -6.268, 17.039], [-14.921, -0.413, 19.186], [-12.35, -1.326, 19.195], [-15.299, 2.355, 19.202], [-17.111, -2.261, 19.157], [-14.548, -3.171, 19.203], [-17.492, 0.513, 19.207], [-19.346, -4.098, 19.17], [-16.752, -5.002, 19.188], [-19.678, -1.344, 19.163], [-21.529, -5.911, 19.146], [-18.978, -6.853, 19.176], [-21.93, -3.164, 19.174], [-23.762, -7.768, 19.186], [-21.188, -8.694, 19.194], [-24.114, -4.991, 19.175], [-15.915, 0.85, 21.322], [-13.341, -0.071, 21.322], [-10.766, -0.992, 21.322], [-18.122, -0.992, 21.322], [-15.547, -1.912, 21.322], [-12.973, -2.833, 21.322], [-20.328, -2.833, 21.322], [-17.754, -3.754, 21.322], [-15.18, -4.675, 21.322], [-22.535, -4.675, 21.322], [-19.96, -5.596, 21.322], [-17.386, -6.517, 21.322], [-24.741, -6.517, 21.322], [-22.167, -7.438, 21.322], [-19.593, -8.358, 21.322], [-13.954, -1.605, 23.536], [-16.896, 2.078, 23.536], [-14.321, 1.157, 23.536], [-16.16, -3.447, 23.536], [-19.102, 0.236, 23.536], [-16.528, -0.685, 23.536], [-18.367, -5.289, 23.536], [-21.309, -1.605, 23.536], [-18.734, -2.526, 23.536], [-20.573, -7.13, 23.536], [-23.515, -3.447, 23.536], [-20.941, -4.368, 23.536], [-22.78, -8.972, 23.536], [-25.722, -5.289, 23.536], [-23.148, -6.21, 23.536]]}, "structure_relaxed_by_DFT": {"cell_angstrom": [[-5.516, 4.604, 0.0], [-11.033, -9.209, 0.0], [0.0, 0.0, 29.036]], "elements": ["F", "F", "F", "F", "F", "F", "F", "F", "Mg", "Mg", "Mg", "Mg", "Mg", "Mg", "Mg", "Mg", "F", "F", "F", "F", "F", "F", "F", "F", "F", "F", "F", "F", "F", "F", "F", "F", "Mg", "Mg", "Mg", "Mg", "Mg", "Mg", "Mg", "Mg", "F", "F", "F", "F", "F", "F", "F", "F", "F", "F", "F", "F", "F", "F", "F", "F", "Mg", "Mg", "Mg", "Mg", "Mg", "Mg", "Mg", "Mg", "F", "F", "F", "F", "F", "F", "F", "F", "F", "F", "F", "F", "F", "F", "F", "F", "Mg", "Mg", "Mg", "Mg", "Mg", "Mg", "Mg", "Mg", "F", "F", "F", "F", "F", "F", "F", "F", "Ir", "Ir", "Ir", "Ir", "Ir", "Ir", "Ir", "Ir", "Ir", "Ir", "Ir", "Ir", "Ir", "Ir", "Ir", "Ir", "Ir", "Ir", "Ir", "Ir", "Ir", "Ir", "Ir", "Ir", "Ir", "Ir", "Ir", "Ir", "Ir", "Ir", "Ir", "Ir", "Ir", "Ir", "Ir", "Ir", "Ir", "Ir", "Ir", "Ir", "Ir", "Ir", "Ir", "Ir", "Ir", "Ir", "Ir", "Ir", "Ir", "Ir", "Ir", "Ir", "Ir", "Ir", "Ir", "Ir", "Ir", "Ir", "Ir", "Ir"], "positions_angstrom": [[-10.035, -1.383, 5.502], [-10.035, -5.987, 5.502], [-4.519, 3.222, 5.502], [-4.519, -1.383, 5.502], [-7.276, -0.919, 5.5], [-7.276, -5.523, 5.5], [-12.792, -5.523, 5.5], [-1.76, -0.919, 5.5], [-6.055, -2.17, 6.284], [-11.571, -2.17, 6.284], [-11.571, -6.774, 6.284], [-6.055, 2.434, 6.284], [-8.812, -4.739, 6.286], [-14.328, -4.739, 6.286], [-3.295, -0.135, 6.286], [-8.812, -0.135, 6.286], [-7.694, -3.202, 6.948], [-13.21, -3.202, 6.948], [-2.177, 1.402, 6.948], [-7.694, 1.402, 6.948], [-10.452, -3.704, 6.948], [-10.452, -8.308, 6.948], [-4.936, 0.9, 6.948], [-4.936, -3.704, 6.948], [-6.182, -1.396, 8.078], [-11.699, -1.396, 8.078], [-11.699, -6.0, 8.078], [-6.182, 3.208, 8.078], [-8.939, -0.907, 8.079], [-8.939, -5.511, 8.079], [-14.456, -5.511, 8.079], [-3.423, -0.907, 8.079], [-7.782, -2.331, 8.786], [-13.298, -2.331, 8.786], [-13.298, -6.935, 8.786], [-7.782, 2.274, 8.786], [-10.54, -4.577, 8.784], [-16.056, -4.577, 8.784], [-5.024, 0.027, 8.784], [-10.54, 0.027, 8.784], [-9.373, -3.21, 9.56], [-9.373, -7.815, 9.56], [-3.857, 1.394, 9.56], [-3.857, -3.21, 9.56], [-6.615, -3.696, 9.56], [-12.131, -3.696, 9.56], [-1.098, 0.908, 9.56], [-6.615, 0.908, 9.56], [-7.828, -1.405, 10.577], [-7.837, -6.029, 10.576], [-13.354, -6.031, 10.583], [-2.3, -1.418, 10.58], [-10.583, -0.88, 10.565], [-10.608, -5.486, 10.578], [-5.07, 3.72, 10.596], [-5.064, -0.874, 10.576], [-9.439, -2.285, 11.331], [-9.463, -6.886, 11.333], [-3.923, 2.307, 11.359], [-3.911, -2.287, 11.335], [-6.678, -4.615, 11.326], [-12.227, -4.6, 11.335], [-1.162, -0.016, 11.355], [-6.671, -0.0, 11.344], [-5.521, -3.182, 12.042], [-11.072, -3.165, 12.022], [-11.095, -7.766, 12.08], [-5.529, 1.422, 12.122], [-8.308, -3.734, 12.021], [-13.884, -3.748, 12.038], [-2.772, 0.876, 12.091], [-8.267, 0.908, 12.095], [-9.526, -1.387, 13.147], [-9.524, -6.035, 13.156], [-3.994, 3.168, 13.214], [-3.977, -1.382, 13.12], [-6.746, -0.88, 13.147], [-6.74, -5.488, 13.119], [-12.305, -5.432, 13.156], [-1.218, -0.896, 13.222], [-5.615, -2.337, 13.823], [-11.162, -2.371, 13.819], [-11.212, -6.885, 13.857], [-5.593, 2.231, 13.951], [-8.378, -4.56, 13.816], [-13.985, -4.495, 13.866], [-2.844, 0.045, 13.893], [-8.379, 0.03, 13.873], [-7.164, -3.224, 14.455], [-12.79, -3.13, 14.455], [-1.814, 1.56, 14.578], [-7.112, 1.283, 14.679], [-9.942, -3.703, 14.473], [-10.106, -8.29, 14.586], [-4.469, 0.752, 14.625], [-4.326, -3.554, 14.554], [-13.917, -1.652, 17.023], [-16.87, 2.035, 17.046], [-14.317, 1.1, 17.028], [-16.095, -3.513, 16.991], [-19.067, 0.142, 17.041], [-16.508, -0.755, 17.018], [-18.328, -5.373, 17.011], [-21.285, -1.637, 17.013], [-18.704, -2.573, 16.976], [-20.593, -7.204, 16.995], [-23.53, -3.509, 16.98], [-20.924, -4.422, 16.971], [-22.776, -9.068, 17.028], [-25.714, -5.399, 17.029], [-23.144, -6.281, 17.016], [-14.926, -0.408, 19.15], [-12.351, -1.321, 19.162], [-15.3, 2.347, 19.173], [-17.127, -2.264, 19.125], [-14.555, -3.171, 19.159], [-17.496, 0.512, 19.17], [-19.346, -4.093, 19.122], [-16.755, -4.993, 19.148], [-19.691, -1.347, 19.137], [-21.53, -5.908, 19.106], [-18.986, -6.858, 19.136], [-21.93, -3.168, 19.129], [-23.764, -7.78, 19.151], [-21.182, -8.69, 19.152], [-24.11, -4.983, 19.131], [-15.914, 0.846, 21.277], [-13.34, -0.075, 21.277], [-10.765, -0.996, 21.277], [-18.12, -0.996, 21.277], [-15.546, -1.917, 21.277], [-12.972, -2.837, 21.277], [-20.327, -2.837, 21.277], [-17.753, -3.758, 21.277], [-15.178, -4.679, 21.277], [-22.534, -4.679, 21.277], [-19.959, -5.6, 21.277], [-17.385, -6.521, 21.277], [-24.74, -6.521, 21.277], [-22.166, -7.442, 21.277], [-19.592, -8.362, 21.277], [-13.952, -1.61, 23.491], [-16.894, 2.074, 23.491], [-14.32, 1.153, 23.491], [-16.159, -3.451, 23.491], [-19.101, 0.232, 23.491], [-16.527, -0.689, 23.491], [-18.366, -5.293, 23.491], [-21.308, -1.61, 23.491], [-18.733, -2.53, 23.491], [-20.572, -7.135, 23.491], [-23.514, -3.451, 23.491], [-20.94, -4.372, 23.491], [-22.779, -8.976, 23.491], [-25.721, -5.293, 23.491], [-23.146, -6.214, 23.491]]}, "run_times": ["search of a film's placings with PET-MAD (156 atoms): 87 s on 16 vCPUs (AMD EPYC).", "r²SCAN+rVV10 relaxation of a slab, 5 runs (60 to 156 atoms): 41 to 241 s each on 16 vCPUs (AMD EPYC, Intel Xeon).", "r²SCAN+rVV10 levels of a slab (156 atoms): 160 s on 16 vCPUs (AMD EPYC)."]}